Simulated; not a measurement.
{"formula": "ZnTe", "crystal": "ZnTe", "space_group": "F-43m", "property": "how much a point defect lowers the lattice thermal conductivity", "of": {"defect": "P on Te's site", "site": "4c (0.25, 0.25, 0.25)", "charge": -1, "unpaired_electrons": 0, "guest's_distance_from_that_site_in_r²SCAN_Å": 0.01, "masses_amu": {"P": 31.0, "Te": 127.6}, "1e20_per_cm3_as_percent_of_the_atoms": 0.29}, "series": ["Defects on Te's site in ZnTe, at a charge of −1, as scatterers of heat", "P on Te's site in ZnTe, at each charge, as a scatterer of heat", "P on Te's site in different crystals, at a charge of −1, as a scatterer of heat"], "method": {"programs": "VASP 6.6.1 for the forces, phono3py 4.13 for three-phonon scattering and the Boltzmann equation, FourPhonon 1.3 for four-phonon scattering, and our own scripts for the sum over the three lowest branches, isotope scattering (by Tamura's formula), relaxations, force constants and T-matrix", "steps": ["The defect's spin and starting structure were taken from a separate search of ours in VASP, among several structures. By that search's energies in r²SCAN+rVV10, set against HSE06's band edges, this is its stable charge for Fermi levels from 0.07 to 2.32 eV above the valence-band top, in a gap of 2.32 eV.", "It was relaxed in r²SCAN in supercells of 64 and 216 sites, and from r²SCAN's structure in HSE06 and in PBEsol in 64, each at that method's own lattice constants, in a uniform background charge. Since one k-point can distort a defect in the small supercell, r²SCAN relaxed it there with 4 symmetric ones, and the force that one alone then leaves was taken out of the other two methods' relaxations. Its distances and stretching constants are given for the large supercell in r²SCAN, and for the small one in the other two.", "In each of those, force constants were calculated for the guest and its first neighbours, and for any far-moved or spin-bearing atoms and their neighbours, by moves of ±0.02 Å, with symmetry used for equivalent atoms. In r²SCAN's small supercell that was done for the nearest 17 atoms, out to about the second neighbours, and every method takes the outer ones' part from there. HSE06 and PBEsol take the change from the small supercell to the large one from r²SCAN. Further out, to about 12 Å, the change in the force constants comes from the defect's strain and the pure crystal's third-order constants.", "Each phonon's rate of scattering is the T-matrix's, which holds to all orders for one defect in an endless crystal (after Mingo and others, 2010). It's averaged over the defect's orientations, multiplied by the concentration, and added to the phonon's other rates. A rate that is given for a frequency is a weighted mean over the phonons within about 12% of it, each scaled to it as the fourth power (or within about 20% and as the square, for the pure crystal's). So near a sharp resonance it can be far from the rate at that very frequency. Mass and bonds interfere, so their separate parts don't add up to the whole. A resonance here is a frequency at which one scattering channel's phase shift rises through an odd multiple of π/2, where that channel scatters as strongly as it can. It may be sharp or very broad, and is counted only if the shift goes on by at least 0.1π before it falls back. The shifts are found with the crystal's spectrum smoothed over about 0.2% of its highest frequency, so a resonance that needs a sharper feature of that spectrum, such as a flat band's edge, isn't counted. In 200 tests on coarser grids of frequencies and wavevectors, 96% gave the same result within 3%. In the others the lowest resonance moved by up to 60%, or was found on only one grid.", "The pure crystal was relaxed in each method, at 0 K and with no thermal expansion. HSE06's was relaxed in r²SCAN with the hybrid's change in the forces and stress added, as found in a supercell of 64 atoms.", "Its harmonic force constants come from moving each atom by ±0.02 Å, in r²SCAN in a supercell of 216 atoms. HSE06's and PBEsol's are those, plus the method's own difference from r²SCAN in 64 atoms. Each supercell has one k-point, away from Γ, and a cutoff of 420 eV. The dipoles' long-range part has VASP's Born charges in PBEsol, and the electronic permittivity in r²SCAN from our DFT code. It's multiplied by 1.06 in HSE06 and 0.84 in PBEsol, as fitted to their distant force constants.", "Its third- and fourth-order constants were fitted to the forces in small, randomly shaken supercells, in r²SCAN and in PBEsol. HSE06 has no fit of its own. It takes r²SCAN's, with the third order multiplied by 0.99, the ratio of the two methods' cubic forces in one shaken supercell.", "The conductivity is the lattice's alone, with three-phonon, four-phonon and natural isotope scattering, and is a mean over directions unless one is named. Relaxation times were summed over a mesh of 29,791 wavevectors, except in the three lowest branches, which our own script summed over 6,000 distinct ones that crowd towards Γ. There the three- and four-phonon rates are interpolated, with the three-phonon ones near Γ calculated on meshes two and four times as fine. For longer waves than were calculated, both are taken to fall as the square of the frequency. What the full solution of the Boltzmann equation adds to the relaxation times' result was taken from a mesh of 9,261 wavevectors, and the tunnelling between branches was added."], "known_error": "This method missed our pass mark against measurements at 300 K. For 11 impurities that give few free carriers, r²SCAN's added thermal resistivity is typically off by a factor of 1.6, either way, where the mark was 1.5. The worst three are off by 2.5 to 3, and the conductivity itself typically by 22%. Of 21 pairs of their samples that differ clearly, 15 are in the right order. A twelfth impurity gave no result. It's much worse for dopants that give free carriers. For five in Si, 3C-SiC and GaN, the measured added resistivity is typically four times r²SCAN's, and can be far more, probably because the carriers' own scattering is left out. So these values aren't those of a crystal with that many free carriers. The change in the force constants is cut off beyond the nearest atoms, in every method alike. Against r²SCAN's own forces for a frozen sound wave, on ten dopants, that put the bonds' part of the scattering off by about 10% in the middle of the acoustic band, and by a typical factor of 1.5 (2.7 at worst) at the lowest frequencies tested, either way. Against published calculations of 12 defects, r²SCAN's added resistivity is within 40% for nine. For three shallow dopants it's about two to four times smaller than theirs, which we haven't explained."}, "results": {"r²SCAN": {"mean_conductivity_at_300_K_without_free_carriers_W_per_m_K": {"pure": 18.3, "1e17 per cm³": 18.2, "1e18 per cm³": 18.2, "1e19 per cm³": 17.7, "1e20 per cm³": 14.5, "1e21 per cm³": 7.05}, "defects_per_cm3_that_lower_it_by": {"a tenth": 3.8e+19, "half": 5.3e+20}, "with_1e20_defects_per_cm3": {"fall_at_300_K_percent": 21, "added_thermal_resistivity_at_300_K_m_K_per_kW": 14, "conductivity_at_300_K_with_part_of_the_scattering_W_per_m_K": {"the change of mass alone": 15.5, "the change of the bonds alone": 16.5}, "other_conductivities_W_per_m_K": {"at 200 K": {"pure": 29.7, "with_defects": 21.2}, "at 400 K": {"pure": 12.8, "with_defects": 10.8}, "at 600 K": {"pure": 7.64, "with_defects": 6.87}, "with boundaries that limit free paths to 20 nm, at 300 K": {"pure": 3.06, "with_defects": 2.62}, "with boundaries that limit free paths to 100 nm, at 300 K": {"pure": 6.65, "with_defects": 5.3}, "with boundaries that limit free paths to 1000 nm, at 300 K": {"pure": 13.0, "with_defects": 10.2}}, "below_which_half_of_the_heat_is_carried_by_relaxation_times_at_300_K": {"frequency_THz": {"pure": 1.0}, "free_path_nm": {"pure": 380}}, "mean_scattering_rates_of_phonons_at_300_K_per_ns": {"0.5 THz": {"by_the_defects": 0.068, "by_their_mass_alone": 0.048, "by_their_bonds_alone": 0.017, "in_the_pure_crystal": 3.7}, "1 THz": {"by_the_defects": 1.5, "by_their_mass_alone": 0.87, "by_their_bonds_alone": 0.56, "in_the_pure_crystal": 6.8}, "1.5 THz": {"by_the_defects": 13, "by_their_mass_alone": 6.8, "by_their_bonds_alone": 8.3, "in_the_pure_crystal": 49}, "2 THz": {"by_the_defects": 51, "by_their_mass_alone": 25, "by_their_bonds_alone": 26, "in_the_pure_crystal": 67}}}, "lowest_resonance": {"frequency_THz": 2.5}, "the_guest's_neighbours": [{"to": "4 Zn", "distance_Å": 2.32, "stretching_constant_eV_per_Å2": 6.1}], "Te's_neighbours_in_the_pure_crystal": [{"to": "4 Zn", "distance_Å": 2.65, "stretching_constant_eV_per_Å2": 3.4}], "principal_stiffnesses_against_moving_that_atom_alone_eV_per_Å2": {"P": [11.2, 11.2, 11.2], "Te in the pure crystal": [7.6, 7.6, 7.6]}}, "HSE06": {"mean_conductivity_at_300_K_without_free_carriers_W_per_m_K": {"pure": 17.5, "1e17 per cm³": 17.5, "1e18 per cm³": 17.4, "1e19 per cm³": 16.9, "1e20 per cm³": 14.0, "1e21 per cm³": 6.9}, "defects_per_cm3_that_lower_it_by": {"a tenth": 3.9e+19, "half": 5.6e+20}, "with_1e20_defects_per_cm3": {"fall_at_300_K_percent": 20, "added_thermal_resistivity_at_300_K_m_K_per_kW": 14, "conductivity_at_300_K_with_part_of_the_scattering_W_per_m_K": {"the change of mass alone": 14.9, "the change of the bonds alone": 15.9}, "other_conductivities_W_per_m_K": {"at 200 K": {"pure": 28.4, "with_defects": 20.6}, "at 400 K": {"pure": 12.2, "with_defects": 10.3}, "at 600 K": {"pure": 7.27, "with_defects": 6.57}, "with boundaries that limit free paths to 20 nm, at 300 K": {"pure": 2.95, "with_defects": 2.54}, "with boundaries that limit free paths to 100 nm, at 300 K": {"pure": 6.41, "with_defects": 5.15}, "with boundaries that limit free paths to 1000 nm, at 300 K": {"pure": 12.5, "with_defects": 9.96}}, "below_which_half_of_the_heat_is_carried_by_relaxation_times_at_300_K": {"frequency_THz": {"pure": 1.0}, "free_path_nm": {"pure": 390}}, "mean_scattering_rates_of_phonons_at_300_K_per_ns": {"0.5 THz": {"by_the_defects": 0.067, "by_their_mass_alone": 0.05, "by_their_bonds_alone": 0.015, "in_the_pure_crystal": 3.7}, "1 THz": {"by_the_defects": 1.4, "by_their_mass_alone": 0.9, "by_their_bonds_alone": 0.52, "in_the_pure_crystal": 6.9}, "1.5 THz": {"by_the_defects": 12, "by_their_mass_alone": 6.9, "by_their_bonds_alone": 8.2, "in_the_pure_crystal": 51}, "2 THz": {"by_the_defects": 51, "by_their_mass_alone": 25, "by_their_bonds_alone": 25, "in_the_pure_crystal": 69}}}, "lowest_resonance": {"frequency_THz": 2.4}, "the_guest's_neighbours": [{"to": "4 Zn", "distance_Å": 2.34, "stretching_constant_eV_per_Å2": 5.9}], "Te's_neighbours_in_the_pure_crystal": [{"to": "4 Zn", "distance_Å": 2.66, "stretching_constant_eV_per_Å2": 3.4}], "principal_stiffnesses_against_moving_that_atom_alone_eV_per_Å2": {"P": [11.1, 11.1, 11.1], "Te in the pure crystal": [7.5, 7.5, 7.5]}}, "PBEsol": {"mean_conductivity_at_300_K_without_free_carriers_W_per_m_K": {"pure": 21.6, "1e17 per cm³": 21.6, "1e18 per cm³": 21.5, "1e19 per cm³": 21.0, "1e20 per cm³": 16.9, "1e21 per cm³": 7.49}, "defects_per_cm3_that_lower_it_by": {"a tenth": 3.7e+19, "half": 4.4e+20}, "with_1e20_defects_per_cm3": {"fall_at_300_K_percent": 22, "added_thermal_resistivity_at_300_K_m_K_per_kW": 13, "conductivity_at_300_K_with_part_of_the_scattering_W_per_m_K": {"the change of mass alone": 18.0, "the change of the bonds alone": 19.7}, "other_conductivities_W_per_m_K": {"at 200 K": {"pure": 36.4, "with_defects": 24.9}, "at 400 K": {"pure": 14.7, "with_defects": 12.4}, "at 600 K": {"pure": 8.43, "with_defects": 7.62}, "with boundaries that limit free paths to 20 nm, at 300 K": {"pure": 2.9, "with_defects": 2.54}, "with boundaries that limit free paths to 100 nm, at 300 K": {"pure": 6.35, "with_defects": 5.25}, "with boundaries that limit free paths to 1000 nm, at 300 K": {"pure": 13.5, "with_defects": 10.9}}, "below_which_half_of_the_heat_is_carried_by_relaxation_times_at_300_K": {"frequency_THz": {"pure": 0.91}, "free_path_nm": {"pure": 560}}, "mean_scattering_rates_of_phonons_at_300_K_per_ns": {"0.5 THz": {"by_the_defects": 0.073, "by_their_mass_alone": 0.053, "by_their_bonds_alone": 0.016, "in_the_pure_crystal": 3.5}, "1 THz": {"by_the_defects": 1.7, "by_their_mass_alone": 1.0, "by_their_bonds_alone": 0.68, "in_the_pure_crystal": 6.1}, "1.5 THz": {"by_the_defects": 15, "by_their_mass_alone": 8.1, "by_their_bonds_alone": 11, "in_the_pure_crystal": 62}, "2 THz": {"by_the_defects": 47, "by_their_mass_alone": 24, "by_their_bonds_alone": 17, "in_the_pure_crystal": 83}}}, "lowest_resonance": {"frequency_THz": 2.3}, "the_guest's_neighbours": [{"to": "4 Zn", "distance_Å": 2.32, "stretching_constant_eV_per_Å2": 6.1}], "Te's_neighbours_in_the_pure_crystal": [{"to": "4 Zn", "distance_Å": 2.63, "stretching_constant_eV_per_Å2": 3.7}], "principal_stiffnesses_against_moving_that_atom_alone_eV_per_Å2": {"P": [11.0, 11.0, 11.0], "Te in the pure crystal": [7.6, 7.6, 7.6]}}}, "agreement": "At 300 K, 1e20 of these defects per cm³ lower the mean conductivity by 21% in r²SCAN, 20% in HSE06 and 22% in PBEsol. So the methods agree closely on the added resistivity, whose largest value is 1.10 times the smallest. Beside that of the Te that it replaces, the guest's mean stiffness is 48% higher in r²SCAN, 48% higher in HSE06 and 44% higher in PBEsol. In every method the change of mass alone scatters more than that of the bonds. The lowest resonance is at 2.5 THz in r²SCAN, 2.4 THz in HSE06 and 2.3 THz in PBEsol.", "structure": {"host": {"cell_in_Å": {"r²SCAN": {"a": 6.114}, "HSE06": {"a": 6.138}, "PBEsol": {"a": 6.071}}, "sites_in_r²SCAN": [["Zn", "4a", 0.0, 0.0, 0.0], ["Te", "4c", 0.25, 0.25, 0.25]], "starting_structure": "a measured one from the Crystallography Open Database"}, "the_guest's_place_in_r²SCAN_as_fractions_of_the_cell": [0.249, 0.25, 0.25], "nearby_atoms_in_r²SCAN_in_Å_from_the_guest_with_x_along_a_and_y_in_the_plane_of_a_and_b": [["P", 0.0, 0.0, 0.0], ["Zn", -1.34, -1.34, -1.34], ["Zn", 1.34, 1.34, -1.34], ["Zn", 1.34, -1.34, 1.34], ["Zn", -1.34, 1.34, 1.34], ["Te", -3.01, -3.01, -0.02], ["Te", -3.01, -0.02, -3.02], ["Te", 0.02, 3.02, -3.01], ["Te", 0.02, -3.01, 3.02], ["Te", 3.02, -3.01, 0.02], ["Te", -0.01, -3.01, -3.01], ["Te", 3.02, 0.02, -3.01], ["Te", -3.01, 3.02, 0.02], ["Te", -3.01, 0.02, 3.02], ["Te", -0.01, 3.01, 3.01], ["Te", 3.02, 3.02, -0.02], ["Te", 3.02, -0.02, 3.01]]}, "notes": {"on all the methods": ["These values are for this defect alone, spread at random, with no clusters or precipitates. The higher concentrations may be far more than the crystal can dissolve.", "A charged defect comes with free carriers or with other defects that balance its charge, and their own scattering is left out, as is any heat that carriers conduct. For a shallow dopant, the free carriers can scatter more than the dopant does.", "The charge's pull on the ions is included only within the supercell. In 16 tests in r²SCAN, carrying it on to 11 Å by Coulomb's law typically raised the added resistivity by about 10% (from −4 to +21%), so it's probably a little low here, unless other charges screen that pull. The rates at the lowest frequencies typically rose by half, and at most nearly threefold, while some others fell. In 56 more tests it moved the lowest resonance by over 10% in about a tenth, and at most by a factor of two.", "Spin–orbit coupling is left out.", "In r²SCAN, the added resistivity at 1e20 per cm³ changes by 0.77% without the finest mesh of wavevectors, by relaxation times, and by 8.8% if the second neighbours' own force constants come from the strain alone.", "The pure crystal's own force constants and scattering rates were calculated once beforehand, in 942 core-hours, which the runs below leave out.", "VASP prints its BRMIX warning once in a charged cell's first, rough run, since that starts from neutral atoms' density. That one is harmless."]}, "run_times": ["r²SCAN relaxation in VASP, 3 runs (64 to 216 atoms): 1,340 to 6,360 s each on 32 vCPUs (AMD EPYC).", "r²SCAN relaxation in VASP (64 atoms): 318 s on 16 vCPUs (AMD EPYC).", "r²SCAN force constants in VASP, 2 runs (64 atoms): 979 to 2,408 s each on 16 vCPUs (AMD EPYC).", "the change in the force constants, and the supercell's stability, 8 runs: 2 s each on 4 vCPUs (AMD EPYC).", "r²SCAN force constants in VASP, 2 runs (216 atoms): 9,762 to 10,110 s each on 32 vCPUs (AMD EPYC, Intel Xeon).", "the T-matrix, and the Boltzmann equation in phono3py, 3 runs: 326 to 432 s each on 16 vCPUs (AMD EPYC).", "the scattering's phase shifts, for any resonances, 3 runs: 75 to 108 s each on 16 vCPUs (AMD EPYC).", "HSE06 relaxation in VASP (64 atoms): 924 s on 32 vCPUs (AMD EPYC).", "HSE06 force constants in VASP, 2 runs (64 atoms): 1,360 to 1,592 s each on 32 vCPUs (AMD EPYC).", "PBEsol relaxation in VASP (64 atoms): 202 s on 16 vCPUs (AMD EPYC).", "PBEsol force constants in VASP (64 atoms): 644 s on 16 vCPUs (Intel Xeon)."]}